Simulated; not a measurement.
{"series": "W in place of Al at the grain boundaries of RuAl (CsCl type)", "what_changes": "the boundary", "about": "These values are gathered from the members' own records, and the series may have further members that aren't given here. A pair of members is compared in the methods that have both. The methods disagree on it if two put it in opposite orders, each by more than any stated margin, and it's otherwise too close to tell if one is within that margin. Signs are counted likewise. A percentage is null where the mean size is within the margin. Agreement between methods doesn't show that they're right.", "quantities": [{"quantity": "segregation energy, in eV: the guest's lowest form at the boundary less its lowest in the bulk, so negative where it's bound", "methods_and_checks": ["r²SCAN relaxations, from a learned potential's search, with the other methods as single points on those structures, scaled to their own lattices. They're at 0 K, with one guest in a small periodic cell. A guest is kept to its named sort of site, in the bulk too, though it may prefer another. In our tests on 6 cases in conducting compounds, twice the area moved the lowest segregation energy by 0.03 eV on average (3% of the mean size, and at most 0.05 eV), and the change in the work of separation by 0.02 eV on average (2% of the mean size, and at most 0.03 eV). Harder searches on other potentials found a form over 0.05 eV lower, in the bulk or at the boundary, in 1 of 20 random cases, and on the faces in 1 of 20. The wider cells were of NiAl, RuAl and TiN, the searches were in those, ZrN and TaN, and neither had a silicide or an antisite. Too few measurements could be compared to pass or fail our segregation energies in conducting compounds. Against the only one, a loosely measured free energy in NiAl, r²SCAN bound the guest too strongly, by 438% of the measured size."], "members": [{"member": "Σ3 (112)[1-10] symmetric tilt boundary", "note": "In r²SCAN, at the boundary, the cell without the guest is magnetic, which may be an artefact.", "r²SCAN": -0.26, "PBEsol": -0.37, "RPBE": -0.3}, {"member": "Σ5 (210)[001] symmetric tilt boundary", "r²SCAN": 0.17, "PBEsol": 0.07, "RPBE": 0.12}, {"member": "Σ5 (310)[001] symmetric tilt boundary", "r²SCAN": 0.47, "PBEsol": 0.41, "RPBE": 0.4}, {"member": "Σ7 (321)[-111] symmetric tilt boundary", "r²SCAN": 0.19, "PBEsol": 0.2, "RPBE": 0.19}, {"member": "Σ3 (111)[1-10] symmetric tilt boundary", "r²SCAN": 0.69, "PBEsol": 0.61, "RPBE": 0.6}, {"member": "Σ9 (221)[1-10] symmetric tilt boundary", "r²SCAN": 0.39, "PBEsol": 0.33, "RPBE": 0.32}], "agreement": {"margin": 0.05, "all methods": {"on_each_member's_sign": {"agree": 6, "disagree": 0}, "on_each_pair's_order": {"agree": 14, "disagree": 0, "too_close_to_tell": 1}}, "PBEsol against r²SCAN": {"on_each_member's_sign": {"agree": 6, "disagree": 0}, "on_each_pair's_order": {"agree": 14, "disagree": 0, "too_close_to_tell": 1}, "mean_difference": -0.0667, "mean_absolute_difference_as_percent_of_the_mean_size": 19.4, "mean_absolute_difference_in_changes_between_members_as_percent_of_their_mean_size": 12.6}, "RPBE against r²SCAN": {"on_each_member's_sign": {"agree": 6, "disagree": 0}, "on_each_pair's_order": {"agree": 14, "disagree": 0, "too_close_to_tell": 1}, "mean_difference": -0.0533, "mean_absolute_difference_as_percent_of_the_mean_size": 14.7, "mean_absolute_difference_in_changes_between_members_as_percent_of_their_mean_size": 9.6}}}, {"quantity": "change in the ideal work of separation, in eV for each guest, when the boundary is parted into two free faces, with the guest in its lowest form on or just under either face", "methods_and_checks": ["r²SCAN relaxations, from a learned potential's search, with the other methods as single points on those structures, scaled to their own lattices. They're at 0 K, with one guest in a small periodic cell. A guest is kept to its named sort of site, in the bulk too, though it may prefer another. In our tests on 6 cases in conducting compounds, twice the area moved the lowest segregation energy by 0.03 eV on average (3% of the mean size, and at most 0.05 eV), and the change in the work of separation by 0.02 eV on average (2% of the mean size, and at most 0.03 eV). Harder searches on other potentials found a form over 0.05 eV lower, in the bulk or at the boundary, in 1 of 20 random cases, and on the faces in 1 of 20. The wider cells were of NiAl, RuAl and TiN, the searches were in those, ZrN and TaN, and neither had a silicide or an antisite. Too few measurements could be compared to pass or fail our changes to cohesion in conducting compounds. r²SCAN had the right sign for 0 of 2 guests that mechanical tests find to strengthen NiAl's boundaries, or for 2 of 2 with the guest left where the cut finds it. No other compound was checked."], "members": [{"member": "Σ3 (112)[1-10] symmetric tilt boundary", "note": "In r²SCAN, at the boundary, the cell without the guest is magnetic, which may be an artefact. In r²SCAN, on the faces, the cell without the guest is magnetic, which may be an artefact.", "r²SCAN": 0.3, "PBEsol": 0.33, "RPBE": 0.26}, {"member": "Σ5 (210)[001] symmetric tilt boundary", "note": "In r²SCAN, on the faces, the cell without the guest is magnetic, which may be an artefact.", "r²SCAN": 0.04, "PBEsol": 0.09, "RPBE": 0.05}, {"member": "Σ5 (310)[001] symmetric tilt boundary", "note": "In r²SCAN, PBEsol and RPBE, on the faces, the cell without the guest is magnetic, and the guest can change its moments.", "r²SCAN": -0.23, "PBEsol": -0.21, "RPBE": -0.19}, {"member": "Σ7 (321)[-111] symmetric tilt boundary", "note": "In r²SCAN, on the faces, the cell without the guest is magnetic, which may be an artefact.", "r²SCAN": -0.14, "PBEsol": -0.19, "RPBE": -0.18}, {"member": "Σ3 (111)[1-10] symmetric tilt boundary", "note": "In r²SCAN, PBEsol and RPBE, on the faces, the cell without the guest is magnetic, and the guest can change its moments. So its faces are metastable, and the value of a guest that disturbs them is unsure by up to about 0.8 eV. ", "r²SCAN": -0.6, "PBEsol": -0.86, "RPBE": -0.74}, {"member": "Σ9 (221)[1-10] symmetric tilt boundary", "note": "In r²SCAN, PBEsol and RPBE, on the faces, the cell without the guest is magnetic, and the guest can change its moments. So its faces are metastable, and the value of a guest that disturbs them is unsure by up to about 0.4 eV.", "r²SCAN": -0.26, "PBEsol": -0.28, "RPBE": -0.23}], "agreement": {"margin": 0.05, "all methods": {"on_each_member's_sign": {"agree": 5, "disagree": 0, "too_close_to_tell": 1}, "on_each_pair's_order": {"agree": 12, "disagree": 0, "too_close_to_tell": 3}}, "PBEsol against r²SCAN": {"on_each_member's_sign": {"agree": 5, "disagree": 0, "too_close_to_tell": 1}, "on_each_pair's_order": {"agree": 13, "disagree": 0, "too_close_to_tell": 2}, "mean_difference": -0.0383, "mean_absolute_difference_as_percent_of_the_mean_size": 27.4, "mean_absolute_difference_in_changes_between_members_as_percent_of_their_mean_size": 33.3}, "RPBE against r²SCAN": {"on_each_member's_sign": {"agree": 5, "disagree": 0, "too_close_to_tell": 1}, "on_each_pair's_order": {"agree": 12, "disagree": 0, "too_close_to_tell": 3}, "mean_difference": -0.0233, "mean_absolute_difference_as_percent_of_the_mean_size": 19.1, "mean_absolute_difference_in_changes_between_members_as_percent_of_their_mean_size": 21.1}}}]}